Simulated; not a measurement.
{"formula": "NaBr·2H2O", "space_group": "P2_1/c", "property": "electric field gradients and quadrupole couplings", "method": {"name": "r²SCAN+rVV10", "program": "dft", "known_error": "In our tests on 74 crystals, 83 quadrupole couplings of various elements lay typically 10% from the measured ones, and within 25% four times in five, though small ones can be far off."}, "notes": ["The gradients are for atoms at rest. Vzz is the tensor's principal value of largest size. A coupling is the size of eQVzz/h, for the isotope's tabulated quadrupole moment Q (Stone, IAEA, INDC(NDS)-0833, 2021). A site's number counts its element's sites in the structure's order.", "Our tests had no ²H. Where water or a CH₃, NH₃ or NH₄ group turns, a measured coupling is an average, and can be far smaller.", "The remaining notes are on the crystal's structure and ground state.", "The gap in r²SCAN+rVV10 is typically 20 to 30% too narrow, by our tests."], "caution": "Some of these results are doubtful; see the notes after them.", "values": {"sites": {"Na": {"Vzz_1e21_V_per_m2": -0.66, "asymmetry": 0.58, "isotope": "23Na", "quadrupole_coupling_size_MHz": 1.67, "highest_NQR_line_MHz": 0.879}, "O1": {"Vzz_1e21_V_per_m2": -14.6, "asymmetry": 0.79, "isotope": "17O", "quadrupole_coupling_size_MHz": 9.05, "highest_NQR_line_MHz": 2.48}, "O2": {"Vzz_1e21_V_per_m2": -14.3, "asymmetry": 0.81, "isotope": "17O", "quadrupole_coupling_size_MHz": 8.87, "highest_NQR_line_MHz": 2.42}, "H1": {"Vzz_1e21_V_per_m2": 3.71, "asymmetry": 0.12, "isotope": "2H", "quadrupole_coupling_size_MHz": 0.257, "highest_NQR_line_MHz": 0.2}, "H2": {"Vzz_1e21_V_per_m2": 3.76, "asymmetry": 0.13, "isotope": "2H", "quadrupole_coupling_size_MHz": 0.26, "highest_NQR_line_MHz": 0.203}, "H3": {"Vzz_1e21_V_per_m2": 4.02, "asymmetry": 0.12, "isotope": "2H", "quadrupole_coupling_size_MHz": 0.278, "highest_NQR_line_MHz": 0.216}, "H4": {"Vzz_1e21_V_per_m2": 3.82, "asymmetry": 0.12, "isotope": "2H", "quadrupole_coupling_size_MHz": 0.264, "highest_NQR_line_MHz": 0.206}, "Br": {"Vzz_1e21_V_per_m2": 2.91, "asymmetry": 0.36, "Vzz_axis": "at 38° to the line to its nearest atom, an H", "isotope": "79Br", "quadrupole_coupling_size_MHz": 21.7, "highest_NQR_line_MHz": 11.1}}}, "structure": {"cell": {"a": 6.553, "b": 10.271, "c": 6.637, "beta": 115.31}, "sites": [["Na", "4e", 0.0099, 0.1674, 0.4533], ["O", "4e", 0.2073, 0.6851, 0.8303], ["O", "4e", 0.2211, 0.0115, 0.7234], ["H", "4e", 0.2183, 0.5969, 0.7807], ["H", "4e", 0.2434, 0.0405, 0.8714], ["H", "4e", 0.3609, 0.7036, 0.9373], ["H", "4e", 0.3707, 0.5135, 0.2392], ["Br", "4e", 0.2948, 0.1195, 0.2182]], "relaxed_in": "r²SCAN+rVV10", "starting_structure": "a calculated one from the Materials Project"}, "ground_state": {"method": "r²SCAN+rVV10", "program": "dft", "energy_above_hull_meV_per_atom": 0, "magnetic_order": "none"}, "notes_on_the_results": {"notes": ["By Löwdin's projections, Br's p orbital along the axis of Vzz holds 1.87 electrons, and the two across it 1.90 each on average. These counts move charge from anions to cations, so they compare only between sites with like neighbours, and to about 0.03 electron. In our tests an imbalance of under 0.2 electron followed the gradient poorly.", "Where the asymmetry is near 1, Vzz's sign and axis say little."]}, "run_times": {"this_property": ["r²SCAN+rVV10 single point with electric field gradients (32 atoms, 96 k-points): 13 s on 16 vCPUs (AMD EPYC).", "r²SCAN+rVV10 single point (32 atoms, 96 k-points): 17 s on 16 vCPUs (AMD EPYC).", "Together these used 8.0 vCPU-minutes."]}}